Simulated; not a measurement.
{"formula": "Ag3PdBr8", "space_group": "R-3m", "property": "one free layer's structure and bands, and the energy to peel it off the crystal", "method": {"name": "r²SCAN+rVV10", "program": "dft", "known_error": "Layers with moments or a Hubbard U are all but untested against measurement, and in our tests of r²SCAN+rVV10 on others its exfoliation energies lay within the wide scatter of measurements for three crystals and 35% under the one measurement for a fourth, and of gapless layers only graphene has been compared, whose work function it put 0.3 eV too low."}, "notes": ["The layer's values leave out spin–orbit coupling.", "The free layer keeps the order of spins that it has within the crystal, and no other was tried.", "Without a Hubbard U, r²SCAN can turn an insulating oxide or halide with moments into a metal, so the real layer may have a gap.", "The shortest contact between the crystal's layers is Br–Br.", "The layer was relaxed with about 14 Å of vacuum between its images, keeping its symmetry, and wasn't tested for distortions or unstable vibrations. Its cell is converged to about 0.3% by its stress, with any steps made between relaxations in fixed cells.", "The space group and the ground state are the bulk crystal's, as are the sizes of the errors in the later notes, though their warnings about the method hold for the layer too.", "The remaining notes are on the crystal's structure and ground state.", "Without a U, r²SCAN+rVV10 can turn an insulating oxide or halide with moments into a metal.", "r²SCAN+rVV10 can give a metal moments that are too large, or that the real one lacks, and can choose the wrong order."], "caution": "Some of these results are doubtful; see the notes after them.", "structure": {"free_layer": {"layer_group_in_its_standard_setting": "p-3m1", "cell": {"a": 8.017, "b": 8.017, "gamma": 120.0}, "columns": ["element", "x", "y", "height_Å", "moment_within_its_sphere_μB"], "atoms": [["Ag", 0.0, 0.5, 0.0, 0.12], ["Ag", 0.5, 0.0, 0.0, 0.12], ["Ag", 0.5, 0.5, 0.0, 0.12], ["Pd", 0.0, 0.0, 0.0, 0.0], ["Br", 0.1438, 0.2876, -1.481, 0.03], ["Br", 0.1438, 0.8562, -1.481, 0.03], ["Br", 0.7124, 0.8562, -1.481, 0.03], ["Br", 0.6667, 0.3333, -1.337, 0.16], ["Br", 0.3333, 0.6667, 1.337, 0.16], ["Br", 0.2876, 0.1438, 1.481, 0.03], ["Br", 0.8562, 0.1438, 1.481, 0.03], ["Br", 0.8562, 0.7124, 1.481, 0.03]], "relaxed_in": "r²SCAN+rVV10"}, "bulk_crystal": {"cell": {"a": 7.946, "c": 17.675}, "sites": [["Ag", "9d", 0.5, 0, 0.5], ["Pd", "3b", 0, 0, 0.5], ["Br", "6c", 0, 0, 0.2427], ["Br", "18h", 0.147, 0.853, 0.5849]], "relaxed_in": "r²SCAN+rVV10", "starting_structure": "a calculated one from the Alexandria database"}}, "values": {"exfoliation_energy_meV_per_Å2": 13.7, "exfoliation_energy_meV_per_atom": 62, "exfoliation_energy_from_a_better_stacking_meV_per_Å2": 15.8, "layer_band_gap_eV": 0.0, "layer_states_at_fermi_level_per_eV_per_atom": 0.48, "layer_gap_of_one_spin_eV": 0.31, "layer_work_function_eV": 6.32, "layer_magnetic_order": "ferromagnetic", "layer_net_moment_μB_per_formula_unit": 1.0, "layer_thickness_between_outermost_nuclei_Å": 2.96, "layer_strain_when_freed_percent": 0.9, "layer_spacing_in_the_crystal_Å": 5.89, "shortest_contact_between_layers_Å": 3.66}, "ground_state": {"method": "r²SCAN+rVV10", "program": "dft", "energy_above_hull_meV_per_atom": 43, "magnetic_order": "ferromagnetic", "kind_of_order_is_decided_in_this_method": false}, "notes_on_the_results": {"notes": ["By an estimate from runs of rigid layers, the crystal would gain 2.1 meV/Å² by sliding its layers to another stacking.", "The layer is a half-metal, whose Fermi level lies in the gap of one spin.", "The remaining notes are on the crystal's structure and ground state.", "The crystal's relaxation began in space group C2/m with 12 atoms in the primitive cell, and ended within 0.03 Å of the higher symmetry of space group R-3m.", "The magnetic order is undecided, since a rougher run with opposed spins, which are slight within the atomic spheres, ended near or below parallel spins and wasn't followed up."]}, "run_times": {"this_property": ["r²SCAN+rVV10 single point, 11 runs (12 atoms, spin-polarised): from 13 s (49 k-points, cell with vacuum) to 2.1 min (539 k-points) on 16 vCPUs (Intel Xeon), summing to 12 min.", "r²SCAN+rVV10 relaxation in a fixed cell, 3 runs (12 atoms, 49 k-points, spin-polarised, cell with vacuum): from 12 s (5 steps) to 16 s (4 steps) on 16 vCPUs, summing to 44 s.", "r²SCAN+rVV10 single point with band energies, 3 runs (12 atoms, 49 k-points, spin-polarised, cell with vacuum): from 16 s (bands at 11 k-points) to 50 s (bands at 51 k-points) on 16 vCPUs, summing to 92 s.", "Together these used 3.9 vCPU-hours."]}}